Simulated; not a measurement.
{"property": "adsorption energy", "adsorbate": "NH2", "adsorbate_name": "amino radical", "adsorbate_formula": "H2N", "surface": "bare Pt(111)", "series": ["Adsorption of NHx on bare Pt(111), changing the number of H", "Adsorption of the radicals CH3, NH2, OH and F on bare Pt(111), changing the element", "Adsorption of NH2 on the close-packed faces of bare metals, changing the metal"], "definition": "The energy of the slab with one adsorbate, less those of the relaxed clean slab and the free adsorbate, so that a negative one means binding. It has no zero-point, thermal or spin–orbit term.", "method": "Plane-wave PAW DFT, with a dipole correction and Gaussian smearing of 0.2 eV, extrapolated to none. r²SCAN+rVV10 relaxed the slabs at a cutoff of 570 eV with a Γ-centred 3×3 mesh. rev-vdW-DF2, vdW-DF2 and RPBE each relaxed the lowest structure and its references again, with no search of its own (so a looser form may be lower in it) and with the slab scaled to its own lattice, at 510 eV (570 for vdW-DF2). The free adsorbate is in a box, at Γ with 0.01 eV of smearing. The DFT code's cutoffs are the middle of a smooth edge, and its single points have its search for lower electronic states. The slab's runs have no spin, and that with the adsorbate was tested for a magnetic state.", "slab": "The slab was cut from the bulk crystal, with 4 atomic layers. The lowest 2 are held at the bulk's places. Its cell has 64 Pt, and one adsorbate on one side, which is 0.94 per nm².", "search": "The learned potential PET-MAD with D3 and another learned potential proposed poses from 208 starts and 24 further moves. DFT took a few steps in 10 trials, and went on to relax 2. The search was for the whole molecule, and didn't look for its reactions, whose products may lie much lower. Starts were put in contact, so a barrier may lie between the gas and a structure here.", "known_errors": "Against 21 measured energies of atoms, CH₃, CO and NO on late transition metals, most at a higher coverage than ours, r²SCAN+rVV10 failed our check. It missed them by 0.55 eV on average (23% of their mean), always binding too strongly, and changes between like cases by 0.14 eV (38%). The other methods' errors in the energies were 20% in rev-vdW-DF2, 8% in vdW-DF2 and 8% in RPBE. For CO and NO alone r²SCAN+rVV10's error was 51%, and it put CO on another site on 4 of 5 metals where it is measured on top. Against the RPA on its own structures, on Cu, Ru, Mo and TiN, r²SCAN+rVV10 bound molecules more strongly by 0.42 eV on average (44%, in 38 cases), and atoms and radicals by 0.45 eV (12%, in 17). rev-vdW-DF2 did so by 21% and 13%. In 70 random cases, two searches that were at least as thorough as this one differed by over 0.05 eV in five (by up to 1.2 eV, or about 50%), and in a sixth only one of them found a minimum with the molecule whole. So a lower structure is missed in a few per cent or more. In 25 cases, 1.3 to 2 times the area moved the energy by 0.02 eV on average (1%), and 0.19 at most. On ten metallic faces two more held layers moved CO's and O's energies by 0.06 eV on average (2%), and by 0.13 at most.", "notes": ["The energies here count from the unsheared slab, with the crystal's own stacking."], "doubts": ["Some of these results are doubtful; see the notes after them."], "adsorption_energy_eV": {"r²SCAN+rVV10": -2.69, "rev-vdW-DF2": -2.73, "vdW-DF2": -2.24, "RPBE": -2.09}, "agreement": "The 4 functionals agree on the sign. They span 0.64 eV, or 24% of r²SCAN+rVV10's value.", "in_r²SCAN+rVV10": {"geometry": {"about": "A bond here is a distance within 0.4 Å of the sum of two covalent radii, or 0.3 Å with H.", "binding": "Its N is bonded to 2 Pt of the surface.", "bonds_to_the_surface": {"adsorbate N (which had bonds to 2 H) to surface Pt": {"ang": [2.06, 2.06], "bond_index_ICOBI": [0.48, 0.48]}}, "height_of_its_lowest_N_over_the_outermost_Pt_ang": 1.6, "its_most_changed_bonds_free_and_adsorbed_ang": {"N–H": [[1.026, 1.015], [1.026, 1.015]]}, "angles_free_and_adsorbed_deg": {"at its bonded N": [[102.8], [110.4]]}, "largest_move_in_the_slab_but_for_H_ang": {"Pt": 0.15}, "shortest_distance_to_its_periodic_images_ang": 9.7}, "parts_of_the_energy_eV": {"straining_the_slab": 0.27, "straining_the_adsorbate": 0.04, "joining_the_two_in_those_shapes": -3.0}, "rVV10's_term_within_the_whole_eV": -0.18, "bader_charges_e": {"net_on_the_adsorbate's_atoms": -0.14, "at_its_closest_bonds_before_and_after": {"adsorbate N (which had bonds to 2 H)": [-0.67, -0.97], "surface Pt": [-0.05, 0.15]}}, "dipole_of_the_free_adsorbate_debye": 1.77, "work_function_clean_and_covered_eV": [5.82, 5.21], "d_band_centre_of_the_clean_site_from_the_fermi_level_eV": {"Pt": -2.36}, "moments_muB": {"free_adsorbate": 1.0, "clean_slab": 0.0, "slab_with_the_adsorbate": 0.0, "of_which_on_the_adsorbate_by_hirshfeld": 0.0}, "vibrations": {"about": "Harmonic and unscaled. The slab is fixed. Modes against the surface are rough, and those under 100 cm⁻¹ aren't listed.", "free_per_cm": [3455, 3361, 1531], "adsorbed_per_cm": [3540, 3435, 1524, 831, 791, 712, 497, 370, 217], "change_of_zero_point_energy_on_adsorption_eV": 0.22}, "other_relaxed_structures": [{"binding": "Its N is bonded to 1 Pt of the surface.", "closest_bonds": ["adsorbate N (which had bonds to 2 H) to surface Pt, 1.98 Å"], "energy_from_the_same_zero_eV": -2.04}], "structure": {"about": "In Å, from the slab's nearest atom, with z along the outward normal.", "cell_ang": [[11.102, 0.0, 0.0], [-5.551, 9.615, 0.0], [0.0, 0.0, 24.0]], "adsorbate": ["N -1.41 -0.12 1.49", "H -1.41 0.68 2.11", "H -1.41 -0.98 2.04"], "nearest_atoms_of_the_slab": ["Pt 0.00 0.00 0.00", "Pt -2.82 0.00 0.00", "Pt -1.41 -2.56 -0.19", "Pt -1.41 2.44 -0.16", "Pt -4.19 -2.47 -0.12", "Pt 1.37 -2.47 -0.12", "Pt 1.38 2.39 -0.10", "Pt -4.21 2.39 -0.10", "Pt -1.41 0.72 -2.38", "Pt -0.02 -1.68 -2.38"]}}, "as_the_other_functionals_relaxed_it": {"rev-vdW-DF2": {"lattice_longer_by_percent": 0.7, "bond_from_its_N_to_Pt_ang": 2.07}, "vdW-DF2": {"lattice_longer_by_percent": 4.9, "bond_from_its_N_to_Pt_ang": 2.13}, "RPBE": {"lattice_longer_by_percent": 1.7, "bond_from_its_N_to_Pt_ang": 2.09}}, "orbital_levels_from_the_vacuum_eV": {"about": "An empty level within 1.2 eV of the vacuum is left out.", "r²SCAN+rVV10": {"free_adsorbate": {"highest_filled": -7.51, "lowest_empty": -3.56}}}, "notes_on_the_results": {"doubts": ["In r²SCAN+rVV10, the DFT code gave the warning unconfirmed_nonmagnetic_state for the slab with the adsorbate."]}, "runs_below": "They are those on the slab with its adsorbate, and any that ran out of memory. The references' had like inputs, and are left out with their warnings. The first steps were stopped after six on purpose, which the DFT code can call a failure.", "run_times": ["relaxations with a learned potential, and not DFT (67 atoms): 10 s on one shared H100.", "search for poses with the learned potential PET-MAD-S 1.6.0 and D3 (67 atoms): 606 s on 16 vCPUs (AMD EPYC).", "r²SCAN+rVV10 first steps from several poses in the DFT code (67 atoms): 1,238 s on 16 vCPUs (Intel Xeon).", "r²SCAN+rVV10 first steps from several poses in the DFT code, 2 runs (67 atoms): 693 to 1,999 s each on 8 vCPUs (AMD EPYC).", "r²SCAN+rVV10 forces at displaced structures, for vibrations, in the DFT code (67 atoms): 4,352 s on 8 vCPUs (Intel Xeon).", "r²SCAN+rVV10 single point (67 atoms): 2,665 s on 16 vCPUs (AMD EPYC).", "r²SCAN+rVV10 single point (67 atoms): 652 s on 8 vCPUs (AMD EPYC).", "rev-vdW-DF2 relaxation (67 atoms): 243 s on 8 vCPUs (AMD EPYC).", "rev-vdW-DF2 single point (67 atoms): 101 s on 8 vCPUs (AMD EPYC).", "vdW-DF2 relaxation (67 atoms): 426 s on 8 vCPUs (AMD EPYC).", "vdW-DF2 single point (67 atoms): 133 s on 8 vCPUs (AMD EPYC).", "RPBE relaxation (67 atoms): 252 s on 8 vCPUs (AMD EPYC).", "RPBE single point (67 atoms): 103 s on 8 vCPUs (AMD EPYC)."]}